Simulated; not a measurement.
{"formula": "Ca3Mg4Au4", "space_group": "Immm", "property": "electric field gradients and quadrupole couplings", "method": {"name": "r²SCAN", "program": "dft", "known_error": "These runs use's own PAW data, which differ from the ground state's."}, "notes": ["The gradients are for atoms at rest. Vzz is the tensor's principal value of largest size. A coupling is the size of eQVzz/h, for the isotope's tabulated quadrupole moment Q (Stone, IAEA, INDC(NDS)-0833, 2021). A site's number counts its element's sites in the structure's order.", "Spin–orbit coupling is left out, which can move the gradients at and beside Au. In our tests it moved some heavy elements' by next to nothing, and Bi's in Bi₂Se₃ by over half."], "caution": "Some of these results are doubtful; see the notes after them.", "structure": {"cell": {"a": 4.255, "b": 7.99, "c": 14.854}, "sites": [["Ca", "2a", 0, 0, 0], ["Ca", "4j", 0.5, 0, 0.3823], ["Mg", "8l", 0, 0.3056, 0.3255], ["Au", "4h", 0, 0.1883, 0.5], ["Au", "4i", 0, 0, 0.2261]], "relaxed_in": "r²SCAN", "starting_structure": "a calculated one from the Alexandria database"}, "values": {"sites": {"Ca1": {"Vzz_1e21_V_per_m2": 0.95, "asymmetry": 0.41, "isotope": "43Ca", "quadrupole_coupling_size_MHz": 0.932, "highest_NQR_line_MHz": 0.196}, "Ca2": {"Vzz_1e21_V_per_m2": 2.04, "asymmetry": 0.9, "isotope": "43Ca", "quadrupole_coupling_size_MHz": 2.01, "highest_NQR_line_MHz": 0.394}, "Mg": {"Vzz_1e21_V_per_m2": -0.7, "asymmetry": 0.25, "isotope": "25Mg", "quadrupole_coupling_size_MHz": 3.35, "highest_NQR_line_MHz": 0.993}, "Au1": {"Vzz_1e21_V_per_m2": 13.0, "asymmetry": 0.21, "Vzz_axis": "along a", "isotope": "197Au", "quadrupole_coupling_size_MHz": 172, "highest_NQR_line_MHz": 86.5}, "Au2": {"Vzz_1e21_V_per_m2": -7.26, "asymmetry": 0.95, "Vzz_axis": "along b", "isotope": "197Au", "quadrupole_coupling_size_MHz": 96.0, "highest_NQR_line_MHz": 54.7}}}, "ground_state": {"method": "r²SCAN", "program": "dft", "energy_above_hull_meV_per_atom": 13, "magnetic_order": "none"}, "notes_on_the_results": {"notes": ["At Au1, a coarser mesh of k-points changes the gradient by 6%.", "At Au2, a coarser mesh of k-points changes the gradient by 8%.", "By Löwdin's projections in the DFT code, Au1's d orbitals hold 9.76 electrons, and dxy + dx²−y² − (dxz + dyz)/2 − dz² is 0.00, with z along the axis of Vzz; Au2's d orbitals hold 9.79 electrons, and dxy + dx²−y² − (dxz + dyz)/2 − dz² is −0.01, with z along the axis of Vzz. These counts move charge from anions to cations, so they compare only between sites with like neighbours, and to about 0.03 electron. A positive imbalance makes Vzz more positive, but uneven p orbitals, which aren't counted, often outweigh it.", "The gradient at Au1 and Au2 is less sure than the known error says. Those of linear gold(I) were 11 to 38% too small, and those of square-planar gold(III) up to 1.9 mm/s off, most of all where the measured one is near zero.", "At Ca1, Ca2 and Mg, a coarser mesh of k-points may change the gradient by up to a quarter, or by 0.04 × 10²¹ V/m² where it is small.", "Where the asymmetry is near 1, Vzz's sign and axis say little."]}, "run_times": {"this_property": ["r²SCAN single point with electric field gradients (11 atoms, 960 k-points): 60 s on 4 vCPUs (Intel Xeon).", "r²SCAN single point with electric field gradients on a coarser k-mesh as a check (11 atoms, 384 k-points): 41 s on 4 vCPUs (Intel Xeon).", "r²SCAN single point (11 atoms, 384 k-points): 14 s on 16 vCPUs (AMD EPYC).", "Together these used 10 vCPU-minutes."]}}